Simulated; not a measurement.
{"formula": "InAlS2", "space_group": "C2/m", "property": "lattice thermal conductivity", "of": {"temperature_K": 600}, "method": {"name": "the phonons' Boltzmann equation with three-phonon, four-phonon and isotope scattering, and wave-like tunnelling between branches, on forces from r²SCAN+rVV10", "program": "The DFT code, phono3py 4.13 and FourPhonon 1.3, with our own scripts for the force constants", "known_error": "In our tests near 300 K, some in PBEsol, crystals that were too anharmonic for this method or had imaginary modes came out at 0.3 to 4 times the measured value."}, "notes": ["The crystal is taken as perfectly ordered, and any mixing of its elements on one kind of site, as in a solid solution, would usually lower the conductivity, and greatly if their masses differ widely.", "Wavevectors q are in the reciprocal axes of the conventional cell. After ≡ comes the shortest equivalent one."], "caution": "Some of these results are doubtful; see the notes after them.", "structure": {"cell": {"a": 6.123, "b": 12.305, "c": 5.89, "beta": 119.08}, "sites": [["In", "4g", 0, 0.1948, 0], ["Al", "4i", 0.4801, 0, 0.736], ["S", "4h", 0, 0.3599, 0.5], ["S", "4i", 0.1812, 0, 0.8548]], "relaxed_in": "r²SCAN+rVV10", "starting_structure": "a calculated one from the Alexandria database"}, "values": {"conductivity_W_per_m_K": null}, "ground_state": {"method": "r²SCAN+rVV10", "program": "dft", "energy_above_hull_meV_per_atom": 78, "magnetic_order": "none"}, "notes_on_the_results": {"notes": ["The conductivity isn't settled, since at 600 K the calculated widths of its phonons are on average 25.1% of their frequencies, counting none as over 100%, and we trust this perturbation theory only up to 8%. Without four-phonon scattering, whose calculated rates are unsure once they are so high, the mean width would be 10.1%. The fitted force constants give no imaginary phonon.", "The solution itself came to 0.57 W/(m K), as a mean over directions. That and the figures below may be far off, and count as no values. In our tests, crystals that were too anharmonic mostly came out at 0.4 to 0.9 times their measured conductivities, but CuI at 4 times. The force constants were fitted to the forces in 178 randomly displaced supercells, with Born charges found by perturbation theory with r²SCAN.", "By direction, the solution came to 0.57 W/(m K) along a, 0.23 along b and 1.14 along c, and its principal values are 0.23, 0.33 and 1.14. The lowest lies along b.", "The heat capacity is 1.65 MJ/(m³ K). In displacements as large as classical thermal motion's, the cubic forces are 28% of the harmonic ones. The strongest bonds set that figure, which says little of a loosely held atom. Over all the modes, most of which carry little heat, the phonons' widths are on average 25.1% of their frequencies, and would be 10.1% without four-phonon scattering. Four-phonon collisions make 39% of the scattering of those that carry the heat.", "Half of the heat is carried by phonons below 222 cm⁻¹, and nine tenths below 427, in a spectrum that reaches 509. Half is carried by free paths of over 1.3 nm, in modes that hold 4.1% of the heat capacity. Half is carried by phonons that are faster than 2.7 km/s, and half by those that live longer than 0.50 ps. These medians follow whichever modes still carry the heat, so more scattering can raise them. Those figures are of the mean over directions. In the worst one, half of the heat is carried by modes that hold 3.0% of the heat capacity, and the carriers' velocities have a median component that way of 0.85 km/s, and their lifetimes a median of 0.30 ps. In the best, those are 3.1%, 3.0 km/s and 0.53 ps.", "By frequency, in steps of 50 cm⁻¹ from zero, the shares of the heat are 10, 8, 9, 17, 21, 13, 6, 1, 5 and 8%. By branch, counted from the lowest at each wavevector, the first 6 carry 1, 3, 2, 6, 2 and 2%, and the other 18 together 84%.", "These are the 8 modes with the largest shares of the heat on this mesh of 1,430 wavevectors, each with its number of equivalent wavevectors, its frequency, speed and lifetime, and their joint share: branch 23 at q = (0, 0, 1/13), ×2, 465 cm⁻¹, 16 km/s, 0.75 ps, 1.7%; branch 4 at q = (0, 1/5, 1/13), ×4, 26 cm⁻¹, 3.9 km/s, 0.94 ps, 0.4%; branch 23 at q = (0, 0, 2/13), ×2, 466 cm⁻¹, 7.9 km/s, 0.67 ps, 0.4%; branch 4 at q = (0, 0, 1/13), ×2, 24 cm⁻¹, 4.7 km/s, 1.1 ps, 0.4%; branch 4 at q = (1/11, 1/5, 0), ×4, 25 cm⁻¹, 2.9 km/s, 1.4 ps, 0.3%; branch 2 at q = (0, 0, 1/13), ×2, 12 cm⁻¹, 2.4 km/s, 3.8 ps, 0.3%; branch 4 at q = (1/11, 0, 0), ×2, 18 cm⁻¹, 3.2 km/s, 1.9 ps, 0.3%; branch 16 at q = (1/11, 1/5, −3/13), ×4, 248 cm⁻¹, 3.7 km/s, 1.1 ps, 0.3%. The modes nearest Γ also stand for the longer waves that the mesh misses, so their shares, and those of the lowest frequencies, depend on the mesh. The four-phonon rates are sampled at random, so the lifetime and share of a mode that is scattered mostly that way can be far off.", "It would be 63% higher without four-phonon scattering, the same with one isotope of each element, and the same by relaxation times. Tunnelling between modes gives 43% of it, or 0.24 W/(m K), which is left out of the shares of the heat above. In grains of 100 nm, whose walls scatter every phonon, it is 0.56 W/(m K), or 98% as much. That includes 0.24 W/(m K) of tunnelling, which was calculated again with the walls' scattering added to the modes' widths. Of the heat in those grains, tunnelling aside, half is carried below 221 cm⁻¹ and nine tenths below 427, and the lowest three branches carry 6%. With tunnelling, the conductivity within such a grain is 0.57 W/(m K) along a, 0.23 along b and 1.13 along c. Tunnelling isn't calculated again for the mean values without four-phonon scattering and with one isotope of each element, but is held at 0.24 W/(m K).", "By the fitted force constants, the lowest optical mode at Γ is 13 cm⁻¹, with 100% of its kinetic energy on In; and the lowest mode of the waves that double the cell, at the zone-boundary point q = (1, 0, 0) ≡ (0, 1, 0), is 20 cm⁻¹, with 98% of its kinetic energy on In. Under 40 cm⁻¹ the fit can be off by tens of cm⁻¹, and can hide a weak instability. A mode can be low because its atoms are heavy, so these shares needn't show which atom is held most loosely.", "At 600 K its phonons are strongly damped. Heat then also shifts their frequencies, which is left out, and can change the value by a third or more.", "In its harmonic spectrum, by frozen waves, a mode at Γ or on the zone's boundary is too soft, beside the calculation's noise, to be sure of its frequency or that it's real.", "The remaining notes are on the crystal's structure and ground state.", "The crystal's relaxation began in space group P-1 with 8 atoms in the primitive cell, and ended within 0.03 Å of the higher symmetry of space group C2/m.", "The crystal lies 78 meV per atom above another structure of this formula, one from OQMD in space group I4/mcm.", "At its size, the gap in r²SCAN+rVV10 is typically 20 to 40% too narrow, by our tests, and can be under half the real one."]}, "run_times": {"this_property": ["Drawing of randomly displaced supercells: 1 s on 4 vCPUs (AMD EPYC).", "r²SCAN+rVV10 single point, 140 runs: from 4 s (40 atoms, 9 k-points) to 20 s (32 atoms, 12 k-points) on 16 vCPUs, summing to 20 min.", "r²SCAN+rVV10 single point, 42 runs (24 atoms): from 9 s (9 k-points) to 20 s (12 k-points) on 4 vCPUs (Intel Xeon), summing to 9.7 min.", "r²SCAN DFPT permittivity and Born charges with their ground state (8 atoms, 150 k-points, 8×8×8 k-mesh for the density and further k-points of its own for the field's response): 1.7 min on 16 vCPUs (Intel Xeon).", "phono3py and FourPhonon, phonon Boltzmann transport with three-phonon scattering and randomly sampled four-phonon processes, after a fit of force constants to given forces (8 atoms, 1,430 three-phonon q-points): 5.9 min on 16 vCPUs (Intel Xeon).", "Together these used 8.0 vCPU-hours."]}}